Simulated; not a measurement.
{"formula": "Sc7Ru2Te2", "space_group": "Imm2", "property": "electric field gradients and quadrupole couplings", "method": {"name": "r²SCAN", "program": "dft", "known_error": "In our tests on 74 crystals, none a known magnet or with a U, 83 quadrupole couplings lay typically 10% from the measured ones, but small ones can be far off, and in four salts with nearly degenerate d orbitals Fe's Mössbauer splittings were mostly 1.6 to 3 times too large."}, "notes": ["The gradients are for atoms at rest. Vzz is the tensor's principal value of largest size. A coupling is the size of eQVzz/h, for the isotope's tabulated quadrupole moment Q (Stone, IAEA, INDC(NDS)-0833, 2021). A site's number counts its element's sites in the structure's order.", "Spin–orbit coupling is left out, which can move the gradients at and beside Te. In our tests it moved some heavy elements' by next to nothing, and Bi's in Bi₂Se₃ by over half.", "The gradients are those of the magnetic state, whose order, uneven filling of the orbitals or slight distortion can give a site a gradient or an asymmetry that the structure's symmetry forbids. Where it makes a site's atoms differ, the largest is given. An NQR line leaves out the hyperfine field of that order, which would split it.", "The remaining notes are on the crystal's structure and ground state.", "r²SCAN can give a metal moments that are too large, or that the real one lacks, and can choose the wrong order."], "caution": "Some of these results are doubtful; see the notes after them.", "structure": {"cell": {"a": 3.769, "b": 14.821, "c": 8.661}, "sites": [["Sc", "2a", 0, 0, 0], ["Sc", "4d", 0, 0.1358, 0.4121], ["Sc", "4d", 0, 0.3165, 0.6272], ["Sc", "4d", 0, 0.3469, 0.2557], ["Ru", "4d", 0, 0.2372, 0.9377], ["Te", "2a", 0, 0, 0.6635], ["Te", "2b", 0, 0.5, 0.7612]], "relaxed_in": "r²SCAN", "starting_structure": "a calculated one, made by putting other elements into a structure from the Materials Project or the Crystallography Open Database and relaxing it with the learned potential PET-OMat"}, "values": {"sites": {"Sc1": {"Vzz_1e21_V_per_m2": -1.96, "asymmetry": 0.36, "Vzz_axis": "along b", "isotope": "45Sc", "quadrupole_coupling_size_MHz": 10.4, "highest_NQR_line_MHz": 2.2}, "Sc2": {"Vzz_1e21_V_per_m2": 2.67, "asymmetry": 0.08, "Vzz_axis": "along c", "isotope": "45Sc", "quadrupole_coupling_size_MHz": 14.2, "highest_NQR_line_MHz": 3.05}, "Sc3": {"Vzz_1e21_V_per_m2": 1.26, "asymmetry": 0.96, "isotope": "45Sc", "quadrupole_coupling_size_MHz": 6.72, "highest_NQR_line_MHz": 1.3}, "Sc4": {"Vzz_1e21_V_per_m2": 1.19, "asymmetry": 0.54, "Vzz_axis": "at 70° to its shortest bond (to Ru)", "isotope": "45Sc", "quadrupole_coupling_size_MHz": 6.32, "highest_NQR_line_MHz": 1.31}, "Ru": {"Vzz_1e21_V_per_m2": -10.3, "asymmetry": 0.89, "isotope": "101Ru", "quadrupole_coupling_size_MHz": 115, "highest_NQR_line_MHz": 30.9}, "Te1": {"Vzz_1e21_V_per_m2": -8.91, "asymmetry": 0.46}, "Te2": {"Vzz_1e21_V_per_m2": 4.26, "asymmetry": 0.88}}}, "ground_state": {"method": "r²SCAN", "program": "dft", "energy_above_hull_meV_per_atom": 21, "magnetic_order": "antiferromagnetic", "kind_of_order_is_decided_in_this_method": false}, "notes_on_the_results": {"notes": ["At Ru, Te1 and Te2, a coarser mesh of k-points may change the gradient by up to a quarter, or by 0.04 × 10²¹ V/m² where it is small.", "Where the asymmetry is near 1, Vzz's sign and axis say little.", "The remaining notes are on the crystal's structure and ground state.", "The magnetic order is undecided, since the lowest states are too close to rank with confidence."]}, "run_times": {"this_property": ["r²SCAN single point with electric field gradients, 2 runs (22 atoms, spin-polarised): 3.2 min (225 k-points) and 6.4 min (441 k-points) on 16 vCPUs (AMD EPYC)."]}}